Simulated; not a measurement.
{"formula": "SrNi3", "space_group": "R-3m", "property": "magnetocrystalline anisotropy and orbital moments", "method": {"name": "r²SCAN with spin–orbit coupling, in the projected form, by second variation, summed by tetrahedra", "program": "dft", "known_error": "On 20 ferromagnetic metals in our tests, given their measured structures and orders, it had the measured easy direction for 16 and the anisotropy constant within a factor of two for 10, but another order can reverse its sign. r²SCAN has no unique form for spins that can tilt. On 60 random magnets with small cells, in the DFT code but with smearing, older PAW data and coarser k-meshes, the spin–orbit part in its multicollinear form, which we trust less, differed from the projected form's by a median of 21%, and had the other sign for 6. In the projected form, second variation came within 10% of self-consistent runs for 56 of the 58 of those that had both."}, "notes": ["The anisotropy is for 0 K, and includes the dipolar energy. We haven't tested the orbital moments against measurements.", "An element's sites are numbered as they come in the structure."], "caution": "The crystal's structure or ground state is in some doubt; see the notes after the results.", "structure": {"cell": {"a": 4.038, "c": 15.322}, "sites": [["Sr", "3a", 0, 0, 0], ["Ni", "3b", 0, 0, 0.5], ["Ni", "6c", 0, 0, 0.1847]], "relaxed_in": "r²SCAN", "starting_structure": "a calculated one from the Alexandria database"}, "values": {"anisotropy_constant_MJ_per_m3": 0.52, "anisotropy_energy_meV_per_magnetic_atom": 0.078, "easy_axis": "c", "direction_is_clear_of_the_k_point_error": true, "spin_magnetisation_T": 0.15, "orbital_moments_μB": {"spins along c": {"Ni1": 0.043, "Ni2": 0.04}, "spins along a": {"Ni1": 0.037, "Ni2": 0.031}}}, "ground_state": {"method": "r²SCAN", "program": "dft", "energy_above_hull_meV_per_atom": 27, "magnetic_order": "ferromagnetic", "kind_of_order_is_decided_in_this_method": false}, "notes_on_the_results": {"notes": ["Spin–orbit coupling is added to the collinear state by second variation. In r²SCAN the spin moments within atomic spheres are Ni1 0.47, Ni2 0.37 μB.", "The easy axis is c. Spins at right angles to it, along a, cost 0.078 meV per magnetic atom more, so K = 0.52 MJ/m³, to within about 0.16 from the k-points and how they are summed.", "In meV per magnetic atom, the energy along a less that along c is made of +0.0312 from spin–orbit coupling in second variation with smearing, +0.0494 from removing the smearing and −0.0028 from the dipolar fields between the atoms (without a sample's shape). Half the change in each element's spin–orbit energy is Sr −0.0014, Ni +0.0255. That splits what two elements cause together equally between them, and would add up to the first part if second order were exact. The shares leave out what removing the smearing adds, so they are at best a rough guide to which element causes the anisotropy.", "Orbital moments are means over a site's atoms, projected on orthogonalised (Löwdin) atomic orbitals, in second variation, and positive where parallel to the atom's spin.", "The anisotropy field 2|K|/M would be 8.4 T and the hardness 5.23, but no field, magnetic hardness or energy product is given as a value where μ₀M is under 0.2 T.", "The dipolar part is summed over the spin density of the run without spin–orbit coupling. It leaves out each atom's field on itself, taking an atom to be all the points that lie nearest to it.", "In its projected form, r²SCAN sees the spin density only along the direction that is being tested, so a tilt of the spins away from that direction has no exchange field.", "The finest k-mesh has 18,225 points. The directions' energies are summed on it by tetrahedra, which have no smearing but converge more slowly with the k-mesh. The density, the spin and orbital moments and the elements' shares have a Gaussian smearing of 0.1 eV. The PAW data and the cutoff, of 528 eV, are the defaults of the DFT code.", "The remaining notes are on the crystal's structure and ground state.", "The magnetic order is undecided, since the lowest states are too close to rank with confidence. DFT often gives a metal weak moments that the real one lacks, so this one's may not be real."]}, "run_times": {"this_property": ["r²SCAN single point (4 atoms, 675 k-points, spin-polarised): 14 s on 4 vCPUs (Intel Xeon).", "NumPy and SciPy, dipolar sum over the spin density: 2 s on 4 vCPUs (Intel Xeon).", "r²SCAN single point with force-theorem magnetic anisotropy, continued from the converged state, 2 runs (4 atoms, 675 k-points, spin-polarised): 77 s (5,400-point k-mesh for the non-self-consistent bands) and 2.4 min (18,225-point k-mesh for the non-self-consistent bands) on 4 vCPUs (Intel Xeon).", "Together these used 16 vCPU-minutes."]}}